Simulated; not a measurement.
{"formula": "Tl4UTe5", "space_group": "I4/m", "property": "plasma frequency and Fermi velocity", "method": {"name": "r²SCAN+rVV10", "program": "The DFT code and BoltzTraP2 26.3.1", "known_error": "In our tests on 28 metals, its plasma frequencies missed the measured ones by 13% in the median and were mostly too high, most of all in the magnets Fe and FeSn, at 1.7 and 2.6 times the measured."}, "notes": ["BoltzTraP2 interpolated the bands from 282 irreducible k-points. The sums over the Fermi surface are at 300 K, without spin–orbit coupling. The plasma frequency is Drude's, unscreened. All electrons are taken to have one mean free path λ, which isn't calculated. Correlations that make electrons heavier are left out.", "In reality an actinide's 5f bands are much changed by spin–orbit coupling and by correlation, which are left out, so these figures are only a rough guide wherever those bands reach the Fermi level.", "These are the figures of the magnetic order that is given, and can change much with that order.", "The remaining notes are on the crystal's structure and ground state.", "A partly filled 5f shell has several states in r²SCAN, and a calculation can end in one that is up to 0.1 eV per atom above the lowest, with another gap and another ranking of the magnetic orders. In our tests, r²SCAN's volumes for metals with moments on uranium ran from 4% too small to 7% too large.", "DFT can miss strong correlation in the 5f bands of uranium, so the real states at the Fermi level may be quite different.", "r²SCAN+rVV10 can give a metal moments that are too large, or that the real one lacks, and can choose the wrong order."], "caution": "Some of these results are doubtful; see the notes after them.", "structure": {"cell": {"a": 10.518, "c": 6.223}, "sites": [["Tl", "8h", 0.1947, 0.4022, 0], ["U", "2a", 0, 0, 0], ["Te", "2b", 0, 0, 0.5], ["Te", "8h", 0.0951, 0.7253, 0]], "relaxed_in": "r²SCAN+rVV10", "starting_structure": "a calculated one from the Alexandria database"}, "values": {"plasma_frequency_eV": 3.84, "rms_fermi_velocity_1e5_m_per_s": 6.63, "resistivity_times_mean_free_path_1e-16_ohm_m2": 24.0, "lowest_plasma_frequency_eV": 0.85, "highest_plasma_frequency_eV": 6.54, "resistivity_times_mean_free_path_along_best_axis_1e-16_ohm_m2": 8.37, "resistivity_times_mean_free_path_along_worst_axis_1e-16_ohm_m2": 363, "spin_polarisation_of_current_percent": -5}, "ground_state": {"method": "r²SCAN+rVV10", "program": "dft", "energy_above_hull_meV_per_atom": 65, "magnetic_order": "ferromagnetic", "kind_of_order_is_decided_in_this_method": false}, "notes_on_the_results": {"notes": ["The plasma frequency is 0.85 eV in the ab plane and 6.54 along c, with a root mean square of 3.84.", "The resistivity times λ is 363 × 10⁻¹⁶ Ω m² in the ab plane and 8.37 along c, with a harmonic mean of 24.0.", "The mean plasma frequency is 2.64 eV for the majority spin and 2.78 eV for the minority spin, which add in squares. In these sums the two spins have 0.29 and 0.16 states per eV and atom, with root-mean-square velocities of 5.68 and 8.07 × 10⁵ m/s. With one relaxation time, the current's spin polarisation is 5%, in favour of the minority spin.", "Its free electrons move almost only along one direction. Such a metal often opens a gap by a Peierls distortion, which needs a larger cell or less symmetry than the relaxation allows.", "The remaining notes are on the crystal's structure and ground state.", "The ground state's moments on uranium are the spins alone, without the orbital moments that spin–orbit coupling brings. The real moments on uranium, and their order, may be quite different, and in many such metals they vanish.", "The magnetic order is undecided, since the lowest states are too close to rank with confidence."]}, "run_times": {"this_property": ["r²SCAN+rVV10 single point with band energies, 5 runs (10 atoms, 256 k-points, spin-polarised): from 31 s (bands at 42 k-points) to 69 s (bands at 320 k-points) on 16 vCPUs (Intel Xeon), summing to 4.2 min.", "BoltzTraP2, band interpolation and Boltzmann transport, 3 runs (10 atoms, 10 bands): from 5 s (42 irreducible k-points) to 6 s (112 irreducible k-points) on 4 vCPUs (AMD EPYC), summing to 16 s.", "Together these used 69 vCPU-minutes."]}}